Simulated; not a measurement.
{"formula": "AuPClF3", "space_group": "Pnma", "property": "band gap under pressure", "method": {"name": "r²SCAN+rVV10, from cells of slightly less and more volume with the shape and atoms relaxed, at 0 K", "program": "dft", "known_error": "In our tests of r²SCAN on nine mostly stiff crystals without moments, the gap's dE/d ln V was on average 1.0 eV from the measured one and its dE/dP 7 meV per GPa, though a soft crystal's error per GPa can be many times that."}, "notes": ["Its molecules, chains or layers are only weakly bound to one another, so the modulus, and any slope per GPa, is rough.", "The slopes leave out spin–orbit coupling, which can change them.", "The remaining notes are on the crystal's structure and ground state.", "In a crystal of molecules, the gap in r²SCAN+rVV10 was typically 35 to 45% narrower than by G₀W₀ in our tests.", "With spin–orbit coupling a gap in r²SCAN+rVV10 is usually too narrow, so it needn't be nearer the real one than the gap without."], "values": {"gap_slope_with_pressure_meV_per_GPa": -195, "gap_slope_with_log_volume_eV": 2.98, "least_direct_gap_slope_with_log_volume_eV": 2.61, "hydrostatic_bulk_modulus_GPa": 15.3}, "structure": {"cell": {"a": 17.828, "b": 5.348, "c": 4.513}, "sites": [["Au", "4c", 0.0314, 0.25, 0.1442], ["P", "4c", 0.1475, 0.25, -0.0056], ["Cl", "4c", 0.4172, 0.25, 0.1179], ["F", "4c", 0.1703, 0.25, 0.6653], ["F", "8d", 0.1959, 0.0299, 0.105]], "relaxed_in": "r²SCAN+rVV10", "starting_structure": "a measured one from the Crystallography Open Database"}, "ground_state": {"method": "r²SCAN+rVV10", "program": "dft", "energy_above_hull_meV_per_atom": 0, "band_gap_eV": 3.47, "band_gap_with_spin_orbit_eV": 3.35, "magnetic_order": "none"}, "notes_on_the_results": {"notes": ["With 2% less and more volume (steps of 0.02 in ln V), and the shape and atoms relaxed, the pressure changes by +0.33 and −0.28 GPa, which is a bulk modulus of 15.3 GPa. Each 1% of volume changes a by 0.30%, b by 0.33% and c by 0.36%.", "The r²SCAN+rVV10 gap changes by −58 meV when squeezed and by +61 meV when stretched, so dE/d ln V is 2.98 eV and dE/dP is −194.5 meV per GPa.", "The least direct gap changes by −51 meV when squeezed and by +54 meV when stretched, so its dE/d ln V is 2.61 eV and its dE/dP is −170.8 meV per GPa.", "The remaining notes are on the crystal's structure and ground state.", "Its volume ends 7% smaller than in the measured structure from which it began. The calculation leaves out thermal and zero-point expansion."]}, "run_times": {"this_property": ["r²SCAN+rVV10 relaxation in a fixed cell, 6 runs (24 atoms, 96 k-points): from 18 s (6 steps) to 64 s (5 steps) on 16 vCPUs, summing to 3.5 min.", "r²SCAN+rVV10 single point with band energies, 3 runs (24 atoms, 24 k-points): from 13 s (bands at 38 k-points) to 25 s (bands at 43 k-points) on 16 vCPUs (Intel Xeon), summing to 54 s.", "Together these used 70 vCPU-minutes."]}}